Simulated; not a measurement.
{"formula": "C20H26N4O6", "space_group": "P-1", "property": "spin–orbit splittings at the band edges", "method": {"name": "r²SCAN with spin–orbit coupling", "program": "dft", "known_error": "In our tests on 11 semiconductors with no atom heavier than tellurium, r²SCAN's split-off energies were typically 5% under the measured ones (in Carrier and Wei, arXiv:cond-mat/0403409), while its gaps are usually too narrow, and its spin splittings have had only one test against measurement (Sakano et al., arXiv:1205.3005)."}, "notes": ["The bands, and so the gap, were made self-consistent with spin–orbit coupling, with no atom moved.", "The crystal has an inversion, which with time reversal keeps every level twofold, so no band's spins are split.", "Coordinates of k are in the reciprocal axes of the conventional cell.", "The remaining notes are on the crystal's structure and ground state.", "In a crystal of molecules, the gap in r²SCAN+rVV10 was typically 35 to 45% narrower than by G₀W₀ in our tests."], "structure": {"cell": {"a": 5.017, "b": 5.311, "c": 18.057, "alpha": 95.81, "beta": 97.57, "gamma": 91.71}, "sites": [["C", "2i", 0.0453, 0.133, 0.348], ["C", "2i", 0.1183, 0.8466, 0.5878], ["C", "2i", 0.1441, 0.2952, 0.8184], ["C", "2i", 0.1803, 0.1299, 0.8731], ["C", "2i", 0.2904, 0.6183, 0.5798], ["C", "2i", 0.31, 0.2811, 0.7625], ["C", "2i", 0.3825, 0.9557, 0.8706], ["C", "2i", 0.414, 0.6128, 0.5069], ["C", "2i", 0.4638, 0.0475, 0.1883], ["C", "2i", 0.443, 0.7755, 0.9276], ["H", "2i", -0.0233, 0.8531, 0.5365], ["H", "2i", -0.0098, 0.4338, 0.818], ["H", "2i", 0.0557, 0.1391, 0.918], ["H", "2i", 0.0534, 0.7573, 0.9508], ["H", "2i", 0.1672, 0.4447, 0.5802], ["H", "2i", 0.3149, 0.9236, 0.3076], ["H", "2i", 0.2829, 0.5833, 0.0038], ["H", "2i", 0.2441, 1.0217, 0.5931], ["H", "2i", 0.2545, 0.6157, 0.4593], ["H", "2i", 0.2854, 0.4086, 0.7191], ["H", "2i", 0.3083, 0.1831, 0.1942], ["H", "2i", 0.4495, 0.6238, 0.6278], ["H", "2i", 0.465, 0.2111, 0.4921], ["O", "2i", 0.032, 0.2728, 0.2981], ["O", "2i", 0.2071, 0.9409, 0.3523], ["O", "2i", 0.3307, 0.3164, 0.0627], ["N", "2i", 0.2481, 0.7196, 0.9678], ["N", "2i", 0.4994, 0.8889, 0.2409]], "relaxed_in": "r²SCAN+rVV10", "starting_structure": "a measured one from the Crystallography Open Database"}, "values": {"r²SCAN_gap_without_the_coupling_eV": 3.32, "r²SCAN_gap_with_the_coupling_eV": 3.32, "valence_top_at": "near k = (−0.08, 0.08, 0.17)", "conduction_bottom_at": "zone-boundary point k = (0, 0.5, −0.5)", "valence_spin_splitting_meV": 0, "valence_spin_splitting_coefficient_α_eV_Å": 0, "conduction_spin_splitting_meV": 0, "conduction_spin_splitting_coefficient_α_eV_Å": 0}, "ground_state": {"method": "r²SCAN+rVV10", "program": "dft", "energy_above_hull_meV_per_atom": 139, "magnetic_order": "none"}, "notes_on_the_results": {"notes": ["Without the coupling, neither edge is a threefold level that lies clear of the other bands, so no split-off energy is given.", "The remaining notes are on the crystal's structure and ground state.", "Its volume ends 7% smaller than in the measured structure from which it began. The calculation leaves out thermal and zero-point expansion."]}, "run_times": {"this_property": ["r²SCAN single point, 2 runs (56 atoms): 8 s (24 k-points) and 17 s (98 k-points) on 16 vCPUs (Intel Xeon).", "r²SCAN single point with band energies, 2 runs (56 atoms, 24 k-points): 14 s (bands at 29 k-points) and 30 s (bands at 76 k-points) on 16 vCPUs (Intel Xeon).", "r²SCAN+SOC single point with band energies (56 atoms, 24 k-points, with a search for the band edges over many further k-points): 12 s on 16 vCPUs (AMD EPYC).", "Together these used 22 vCPU-minutes."]}}